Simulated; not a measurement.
{"formula": "KTaV2O8", "space_group": "Pnma", "property": "band gap under pressure", "method": {"name": "r²SCAN, from cells of slightly less and more volume with the shape and atoms relaxed, at 0 K", "program": "dft", "known_error": "In our tests of r²SCAN on nine mostly stiff crystals without moments, the gap's dE/d ln V was on average 1.0 eV from the measured one and its dE/dP 7 meV per GPa, though a soft crystal's error per GPa can be many times that."}, "notes": ["The slopes leave out spin–orbit coupling, which can change them.", "The remaining notes are on the crystal's structure and ground state.", "In a chromate or an alkali metal's vanadate, the gap in r²SCAN can be too wide, as four were by 15 to 23% in our tests."], "values": {"gap_slope_with_pressure_meV_per_GPa": null, "gap_slope_with_log_volume_eV": null, "least_direct_gap_slope_with_log_volume_eV": null, "hydrostatic_bulk_modulus_GPa": null}, "structure": {"cell": {"a": 15.111, "b": 5.583, "c": 8.632}, "sites": [["K", "4c", 0.1249, 0.25, 0.0498], ["Ta", "4c", 0.3786, 0.25, 0.1763], ["V", "4c", 0.2122, 0.25, 0.4766], ["V", "4c", 0.4765, 0.25, 0.7867], ["O", "4c", 0.1306, 0.25, 0.3578], ["O", "4c", 0.3109, 0.25, 0.3697], ["O", "4c", 0.3936, 0.25, 0.6698], ["O", "4c", 0.4429, 0.25, 0.9782], ["O", "8d", 0.0432, 0.0014, 0.759], ["O", "8d", 0.2044, 0.5075, 0.5905]], "relaxed_in": "r²SCAN", "starting_structure": "a calculated one from the Materials Project"}, "ground_state": {"method": "r²SCAN", "program": "dft", "energy_above_hull_meV_per_atom": 0, "band_gap_eV": 3.19, "band_gap_with_spin_orbit_eV": 3.17, "magnetic_order": "none"}, "notes_on_the_results": {"notes": ["Under pressure the structure rearranges, with atoms moving by up to 0.16 Å, so the numbers that follow may be far off, and don't count as results. With 2% less and more volume (steps of 0.02 in ln V), and the shape and atoms relaxed, the pressure changes by +0.45 and −0.38 GPa, which is a bulk modulus of 20.9 GPa. Each 1% of volume changes a by 0.70%, b by 0.03% and c by 0.27%. The r²SCAN gap changes by −47 meV when squeezed and by +13 meV when stretched. Those make no single slope, as the top of the valence bands moves to another k-point when squeezed. The squeezed side alone gives a dE/d ln V of 2.35 eV and the stretched side 0.65, and neither counts as a result. The least direct gap changes by 0 meV when squeezed and by −2 meV when stretched, so its dE/d ln V is −0.04 eV and its dE/dP is 2.0 meV per GPa."]}, "run_times": {"this_property": ["r²SCAN relaxation in a fixed cell, 8 runs (48 atoms, 60 k-points): from 36 s (2 steps) to 1.8 min (6 steps) on 16 vCPUs (Intel Xeon), summing to 10 min.", "r²SCAN single point with band energies, 3 runs (48 atoms, 12 k-points, bands at 29 k-points): 22 to 38 s each on 16 vCPUs (Intel Xeon), summing to 90 s.", "Together these used 3.1 vCPU-hours."]}}